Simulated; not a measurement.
{"step": "TaBr5* → TaBr4* + Br*", "covered_by": "CH3*, 10 in the cell, or 7.2 a nm²", "face": "Al₃Ta(110)", "about": "Part of a network of reactions for the thermal atomic layer deposition of Al3Ta on itself. The slab was cut from the crystal at rev-vdW-DF2's lattice (a = 3.846, c = 8.550 Å), and is 8.1 Å thick, with its lowest 57% of atoms held and Al outermost. In rev-vdW-DF2 it had the lowest surface energy of 23 endings of 9 low-index faces that aren't polar, each in its smallest cell, at chemical potentials midway between those of the film's equilibria with its two neighbouring solids. In rev-vdW-DF2's tests of this slab with Cl, CO and an adatom, a finer k-mesh than the energies' moved an energy of adsorption by up to 0.01 eV (0.7%), a wider cell (where the site was the same) by 0.01 eV (0.6%), and more held layers by 0.04 eV (2.3%), where the percentages are of those energies' mean size.", "method": "Plane-wave PAW DFT in our DFT code. rev-vdW-DF2 made the structures and vibrations, from starts that learned potentials proposed, and r²SCAN+rVV10, optB88-vdW and RPBE are single points on those structures. optB88-vdW is close kin to rev-vdW-DF2, so their agreement shows little. RPBE has no dispersion, so it binds large fragments too weakly, to the slab and to each other. A star marks what is adsorbed. Energies are electronic, with no zero-point energy unless they say so. PET-MAD ran with D3 dispersion. The slab is Al66Ta18, with its lowest 48 atoms held, in a cell of 1.40 nm² by 30 Å, with a dipole correction. Its k-mesh is 2×2 shifted for structures and 3×3 for energies, which are extrapolated from a Gaussian smearing of 0.2 eV. Each energy had a search for lower electronic states. rev-vdW-DF2's also tested for a magnet, and the other methods have spin only where it found one. In a bond or a structure the slab's atoms are marked (s) and the layer's (l), and z is from the slab's highest atom under the layer alone. Atoms count as bonded within 1.22 times the sum of their covalent radii plus 0.1 Å, and hollows of different stacking aren't told apart. Wavenumbers are with the slab held still, so by the reduced mass the stretch of a bond to one of its atoms is too low, by up to about half where that atom is much the lighter. The layer is held still too, so the stretch of a heavy atom's bond to one of its light atoms can be several times too low. The layer's copies are spectators, and whatever the equation names is added to them. Every structure has that same count, which stay whole on the slab but are arranged anew, and its energy is taken against the layer alone, as its own search arranged it, which needn't be the lowest way. What is added can squeeze the spectators into the rest of a small cell, which can cost more than on a wide face at this coverage. Only a metal atom that is added, bare or in a complex, may bond to spectators, and not if one of its ligands is their like. Any other bond to one counts as another species, and so as another step. Whether such a layer would form, or last at a process's temperature, isn't tested here. Each reactant and product is at its lowest found, in a cell of its own with the whole layer. But TaBr5* was sought by landing the free molecule, so a lower form may lie behind a barrier. A path may pass through such a form, and the values still count from the given one.", "the_layer_alone_in_rev-vdW-DF2": {"copies_by_their_bonds": {"C to 1 Al": 9, "C to 1 Al and 1 Ta; H to 1 Ta": 1}}, "search": "The learned potential PET-MAD began 18 scans and 40 guesses with the bonds half made, tried tops in 64 further arrangements of the spectators, and refined the lowest. DFT tried 4 of its lowest paths, and a lower one may exist. Moves between sites, of the spectators too, are taken to be faster than the step.", "known_errors": ["Against 15 barriers of small molecules on Ru, Rh, Ir and NiAl, derived from measurements (three are those of functionals that match molecular beams, one of them RPBE), the mean absolute error was 0.41 eV (46% of the mean size) in rev-vdW-DF2, 0.50 (55%) in r²SCAN+rVV10, 0.35 (39%) in optB88-vdW and 0.16 (18%) in RPBE. On average rev-vdW-DF2 put the 7 from the gas 0.56 eV (77%) too low, the 5 splittings on the surface 0.29 eV (31%) too low and the 3 recombinations 0.28 eV (22%) too high. In rev-vdW-DF2, 29 differences between them of over 0.2 eV (0.87 on average) were 58% off, and 86% had the right sign. So rev-vdW-DF2 missed our pass mark (0.2 eV and 25%, with differences under 50% off and 85% right in sign). RPBE met it. Trends between faces are barely tested. No measured case had a halogen, a precursor or a large ligand, or was on Mo or a silicide.", "In all 26 whole reactions that were checked against tabulated enthalpies (of metal halides, carbonyls and RuO₄), all four methods put the way from the gaseous precursor to the film too far uphill, by a mean 1.6 to 1.9 eV a molecule (47% to 57% of the mean size). Their spread doesn't show this error, and how it's shared among the steps is unknown.", "That check is of clean faces. Among spectators only two values were checked, water's binding among O on Ru and CO's barrier to burning among O on Rh (with 0.44 of a layer, against the measured 0.5), and the mean absolute error was 0.18 eV (20% of the mean size) in rev-vdW-DF2, 0.33 (37%) in r²SCAN+rVV10, 0.18 (21%) in optB88-vdW and 0.27 (30%) in RPBE. These are too few for a pass.", "A lower arrangement may exist. A fragment that is no step's reactant has seldom had such a start.", "Of 161 random states and tops on covered faces, a search twice as long from another seed found one lower by over 0.1 eV for 29 (18%), by 1.12 eV at most, and only a higher one for 25. It found one for 1 of the 2 that had none.", "In 14 random cases with no spin in the narrower cells, VASP's r²SCAN+rVV10 gave the saddles' heights over their two ends within 0.008 eV of this program's on average (1.0% of their mean size), and 0.04 eV at worst."], "outcome": "In DFT a rough band between a minimum of the reactants and one of the products showed no saddle above both, so the top is the highest minimum on it.", "top_above_the_reactants_eV": {"covered": {"rev-vdW-DF2": 0.74, "r²SCAN+rVV10": 0.62, "optB88-vdW": 0.8, "RPBE": 0.96, "range": "0.34 eV, 44% of their mean size (0.18 eV without RPBE)"}, "clean": {"rev-vdW-DF2": 0.13, "r²SCAN+rVV10": 0.24, "optB88-vdW": 0.16, "RPBE": 0.19}}, "top_above_the_free_molecule_eV": {"covered": {"r²SCAN+rVV10": 0.01, "optB88-vdW": 0.15, "RPBE": 1.47, "signs": "too near zero to tell"}, "clean": {"rev-vdW-DF2": -2.23, "r²SCAN+rVV10": -2.4, "optB88-vdW": -2.21, "RPBE": -0.73}}, "rise_of_the_top_from_the_clean_face_eV": {"r²SCAN+rVV10": 2.41, "optB88-vdW": 2.36, "RPBE": 2.2, "signs": "agree"}, "rates": {"about": "By transition-state theory, at kT/h over the highest in free energy of the top and the two sides, with no tunnelling, diffusion or count of equivalent paths. Where two fragments meet, a constant is per site, and is to be multiplied by both coverages. The adsorbate's atoms vibrate harmonically on a rigid slab, with imaginary modes and those under 50 cm⁻¹ raised to that, which understates the entropy of what is loosely bound. They leave out the layer's own vibrations and the entropy of its arrangements. The products apart have no energy here, so no rise to them is counted.", "°C": [200, 300, 400], "forward": {"rev-vdW-DF2_zero_point_change_to_the_top_eV": -0.01, "rev-vdW-DF2_prefactor_over_the_top_at_300_°C_per_s": "8.9e+13", "log10_rate_constant_per_s": {"rev-vdW-DF2": [6.1, 7.6, 8.6], "r²SCAN+rVV10": [7.3, 8.6, 9.4], "optB88-vdW": [5.4, 7.0, 8.1], "RPBE": [3.7, 5.6, 6.9], "range": [3.6, 3.0, 2.5], "range_without_RPBE": [1.9, 1.6, 1.3]}}, "from_the_gas": {"about": "Of an ideal gas that is trapped at every collision, and then either leaves or takes this step, on 15 sites a nm². It assumes a free way to where the path begins, which may be a ready hole in the layer, so the real chance may be orders of magnitude lower.", "collisions_per_site_and_s_at_10_Pa": [3400.0, 3000.0, 2800.0], "log10_chance_per_collision_if_the_way_in_is_free": {"rev-vdW-DF2": [-6.9, -6.1, -5.6], "r²SCAN+rVV10": [-4.2, -3.9, -3.7], "optB88-vdW": [-5.7, -5.1, -4.7], "RPBE": [-19.8, -16.7, -14.6], "range": [15.6, 12.8, 10.9], "range_without_RPBE": [2.7, 2.2, 1.9]}}}, "in_rev-vdW-DF2": {"apart": {"TaBr5*": "it lies clear of the slab"}, "along_the_path": {"before": {"eV_against_the_top_on_the_structures_mesh": -0.52, "parting_Ta1–Br4_Å": 2.6, "bonded": "no bond to the slab"}, "top": {"eV_against_the_top_on_the_structures_mesh": 0.0, "parting_Ta1–Br4_Å": 4.48, "bonded": "Br to 2 Al"}, "after": {"eV_against_the_top_on_the_structures_mesh": 0.0, "parting_Ta1–Br4_Å": 4.48, "bonded": "Br to 2 Al"}}, "at_the_top": {"bonds_to_the_slab_Å": {"Br4–Al(s)": [2.58, 2.61]}, "own_bonds_Å": {"Ta1–Br2": 2.41, "Ta1–Br3": 2.41, "Ta1–Br5": 2.41, "Ta1–Br6": 2.42}, "bader_charge_e": -0.66, "bader_charges_e": {"Ta1": 1.86, "Br2": -0.44, "Br3": -0.43, "Br4": -0.78, "Br5": -0.43, "Br6": -0.45}, "work_function_eV": {"the_layer_alone": 4.52, "with_it": 4.33}, "moment_of_the_cell_μB": 0.88, "wavenumbers_cm-1": "6 10 19 20 23 24 49 53 63 67 69 74 75 137 227 273 276 277", "to_the_nearest_spectators_Å": ["Br4–H(l) 2.76", "Br4–H(l) 2.86", "Br4–H(l) 2.90"], "structure_Å": "Ta1 0.00 0.00 5.63; Br2 -0.10 0.58 7.97; Br3 2.26 0.31 4.85; Br4 1.32 -2.14 1.93; Br5 -0.64 -2.31 5.36; Br6 -1.53 1.45 4.44; Al(s) 2.69 -1.74 -0.22; Al(s) -0.06 -1.80 -0.26; H(l) 0.99 0.41 0.92; H(l) 4.05 -1.42 2.33; H(l) -1.45 -1.37 2.32"}}, "notes": ["TaBr5* is bound differently on the clean face (Ta to 4 Al and 1 Ta; Br to 1 Al (×4)), so the two faces' values are of unlike states.", "The two faces' tops are bound in unlike ways, so their difference includes a change of path.", "In RPBE the reactant lies above the free molecule at this structure, so barriers and rates from that state mean little there."], "doubts": ["The barrier to getting through the layer from the gas has no estimate here, and may be what limits this step.", "Some of these results are doubtful; see the notes after them."], "notes_on_the_results": {"doubts": ["In rev-vdW-DF2 1 of 4 starts of TaBr5* didn't stay as they were. The lowest of those moved an atom of the surface by 2.2 Å, 0.58 eV below the given state, which may be short-lived.", "The clean face's top had the program's warning on its electronic state: unconfirmed state."]}, "run_times": ["a search for a fragment's layers with the learned potential PET-MAD (172 atoms): 5,309 s on 16 vCPUs (AMD EPYC).", "anneals by molecular dynamics, and relaxations with a learned potential, and not DFT (124 atoms): 147 s on one shared H100.", "relaxations with a learned potential, and not DFT (124 atoms): 4 s on one shared H100.", "rev-vdW-DF2 relaxation of a slab in our DFT code, 5 runs (124 atoms): 135 to 435 s each on 16 vCPUs (AMD EPYC).", "rev-vdW-DF2 single point on a slab in our DFT code, with a search for lower electronic states, 5 runs (124 atoms): 40 to 398 s each on 16 vCPUs (AMD EPYC, Intel Xeon).", "a search for a fragment's poses with the learned potential PET-MAD (90 atoms): 463 s on 16 vCPUs (AMD EPYC).", "a search for a step's saddles with the learned potential PET-MAD, 2 runs (90 to 130 atoms): 709 to 1,997 s each on 16 vCPUs (AMD EPYC, Intel Xeon).", "a search for a fragment's poses among spectators with the learned potential PET-MAD (130 atoms): 934 s on 16 vCPUs (AMD EPYC).", "rev-vdW-DF2 search for a saddle and its ends in our DFT code, with the learned potential PET-MAD choosing the steps (130 atoms): 7,015 s on 16 vCPUs (Intel Xeon).", "r²SCAN+rVV10 single point on a slab in our DFT code, with a search for lower electronic states, 2 runs (124 atoms): 161 to 282 s each on 16 vCPUs (AMD EPYC, Intel Xeon).", "optB88-vdW single point on a slab in our DFT code, with a search for lower electronic states, 2 runs (124 atoms): 262 to 322 s each on 16 vCPUs (Intel Xeon).", "RPBE single point on a slab in our DFT code, with a search for lower electronic states, 2 runs (124 atoms): 81 to 87 s each on 16 vCPUs (AMD EPYC, Intel Xeon).", "rev-vdW-DF2 single point on a slab in our DFT code, with a search for lower electronic states (130 atoms): 198 s on 32 vCPUs (AMD EPYC).", "r²SCAN+rVV10 single point on a slab in our DFT code, with a search for lower electronic states (130 atoms): 837 s on 32 vCPUs (Intel Xeon).", "optB88-vdW single point on a slab in our DFT code, with a search for lower electronic states (130 atoms): 167 s on 32 vCPUs (AMD EPYC).", "RPBE single point on a slab in our DFT code, with a search for lower electronic states (130 atoms): 263 s on 32 vCPUs (Intel Xeon).", "rev-vdW-DF2 force constants of an adsorbate by finite differences in our DFT code (130 atoms): 2,584 s on 16 vCPUs (Intel Xeon)."]}